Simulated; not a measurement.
{"formula": "NdSbO4", "space_group": "P2_1/c", "property": "infrared spectrum", "method": {"name": "r²SCAN, from the harmonic vibrations at Γ and the Born charges", "program": "our DFT code", "known_error": "In our tests of r²SCAN on 200 measured infrared and Raman lines of 41 crystals, half of the frequencies were within 1.6% and nine in ten within 7%, soft ones worst, but no intensity was compared with a measurement; none of those tests used our PAW files with 4f in the core."}, "notes": ["By symmetry, the optical modes are 18Ag + 18Bg, seen in Raman spectra alone; and 17Au + 16Bu, seen in infrared spectra alone.", "Only a few kinds of bond are examined in naming a mode's motion, so it may also stretch others.", "The lines are at their harmonic, transverse frequencies. Stability away from Γ wasn't calculated. Intensities are areas, averaged over directions and for a mole of the formula as it's written. A relative one has the largest as 100, and is null where symmetry forbids the line. Brackets give the direction of the field that is absorbed. Only the main shares of the kinetic energy are given.", "The values leave out spin–orbit coupling.", "The remaining notes are on the crystal's structure and ground state.", "Nd is calculated as trivalent, with its 4f electrons held in the core, so their moment and levels are left out. Its PAW file is pslibrary's, regenerated with an added f projector that was set by agreement with VASP.", "The gap in r²SCAN is usually too narrow, but the 4f levels that are left out, above all Pr's and Tb's, can really lie inside a wide gap, and make the real one narrower still.", "The ground state's values with spin–orbit coupling are our DFT code's without it, plus the changes that VASP finds in r²SCAN, since our DFT code can't add it with our PAW files that hold 4f electrons in the core."], "caution": "The crystal's structure or ground state is in some doubt; see the notes after the results.", "values": {"infrared_active_lines": 33, "strongest_line_cm-1": 346, "its_intensity_km_per_mol": 800, "total_intensity_km_per_mol": 4963, "highest_polar_longitudinal_frequency_cm-1": 777, "lines": [{"frequency_cm-1": 65, "symmetry": "Bg", "relative_intensity": null, "raman_active": true, "kinetic_energy": "Nd 80%"}, {"frequency_cm-1": 85, "symmetry": "Au (∥ b)", "relative_intensity": 0, "raman_active": false, "kinetic_energy": "Nd 87%"}, {"frequency_cm-1": 97, "symmetry": "Ag", "relative_intensity": null, "raman_active": true, "kinetic_energy": "Nd 58%, Sb 33%"}, {"frequency_cm-1": 102, "symmetry": "Ag", "relative_intensity": null, "raman_active": true, "kinetic_energy": "Nd 86%"}, {"frequency_cm-1": 106, "symmetry": "Bg", "relative_intensity": null, "raman_active": true, "kinetic_energy": "Sb 34%, O 33%, Nd 32%"}, {"frequency_cm-1": 111, "symmetry": "Bu (⊥ b)", "relative_intensity": 16, "raman_active": false, "kinetic_energy": "Nd 46%, O 35%, Sb 19%"}, {"frequency_cm-1": 138, "symmetry": "Ag", "relative_intensity": null, "raman_active": true, "kinetic_energy": "Nd 93%"}, {"frequency_cm-1": 142, "symmetry": "Bu (⊥ b)", "relative_intensity": 0, "raman_active": false, "kinetic_energy": "Nd 88%"}, {"frequency_cm-1": 146, "symmetry": "Bg", "relative_intensity": null, "raman_active": true, "kinetic_energy": "Nd 55%, Sb 35%"}, {"frequency_cm-1": 148, "symmetry": "Bu (⊥ b)", "relative_intensity": 11, "raman_active": false, "kinetic_energy": "Nd 57%, Sb 28%, O 15%"}, {"frequency_cm-1": 149, "symmetry": "Ag", "relative_intensity": null, "raman_active": true, "kinetic_energy": "Sb 59%, Nd 30%"}, {"frequency_cm-1": 152, "symmetry": "Au (∥ b)", "relative_intensity": 16, "raman_active": false, "kinetic_energy": "O 52%, Nd 36%"}, {"frequency_cm-1": 159, "symmetry": "Ag", "relative_intensity": null, "raman_active": true, "kinetic_energy": "Sb 67%, O 20%"}, {"frequency_cm-1": 169, "symmetry": "Au (∥ b)", "relative_intensity": 2, "raman_active": false, "kinetic_energy": "O 64%, Sb 29%"}, {"frequency_cm-1": 171, "symmetry": "Bg", "relative_intensity": null, "raman_active": true, "kinetic_energy": "Nd 43%, O 42%"}, {"frequency_cm-1": 183, "symmetry": "Ag", "relative_intensity": null, "raman_active": true, "kinetic_energy": "Sb 55%, O 40%"}, {"frequency_cm-1": 189, "symmetry": "Au (∥ b)", "relative_intensity": 0, "raman_active": false, "kinetic_energy": "Nd 86%"}, {"frequency_cm-1": 191, "symmetry": "Bg", "relative_intensity": null, "raman_active": true, "kinetic_energy": "O 52%, Nd 32%, Sb 16%"}, {"frequency_cm-1": 213, "symmetry": "Au (∥ b)", "relative_intensity": 2, "raman_active": false, "kinetic_energy": "O 41%, Sb 40%, Nd 19%"}, {"frequency_cm-1": 215, "symmetry": "Bu (⊥ b)", "relative_intensity": 2, "raman_active": false, "kinetic_energy": "O 73%, Sb 21%"}, {"frequency_cm-1": 220, "symmetry": "Ag", "relative_intensity": null, "raman_active": true, "kinetic_energy": "O 90%"}, {"frequency_cm-1": 223, "symmetry": "Au (∥ b)", "relative_intensity": 0, "raman_active": false, "kinetic_energy": "O 73%, Sb 26%"}, {"frequency_cm-1": 226, "symmetry": "Bu (⊥ b)", "relative_intensity": 7, "raman_active": false, "kinetic_energy": "O 51%, Sb 49%"}, {"frequency_cm-1": 231, "symmetry": "Bg", "relative_intensity": null, "raman_active": true, "kinetic_energy": "Sb 57%, O 32%"}, {"frequency_cm-1": 271, "symmetry": "Bg", "relative_intensity": null, "raman_active": true, "kinetic_energy": "O 36%, Sb 35%, Nd 29%"}, {"frequency_cm-1": 273, "symmetry": "Bu (⊥ b)", "relative_intensity": 15, "raman_active": false, "kinetic_energy": "O 79%, Sb 20%"}, {"frequency_cm-1": 278, "symmetry": "Au (∥ b)", "relative_intensity": 19, "raman_active": false, "kinetic_energy": "Sb 48%, O 48%"}, {"frequency_cm-1": 279, "symmetry": "Ag", "relative_intensity": null, "raman_active": true, "kinetic_energy": "O 84%"}, {"frequency_cm-1": 292, "symmetry": "Bg", "relative_intensity": null, "raman_active": true, "kinetic_energy": "O 65%, Sb 26%"}, {"frequency_cm-1": 297, "symmetry": "Bu (⊥ b)", "relative_intensity": 10, "raman_active": false, "kinetic_energy": "O 68%, Sb 29%"}, {"frequency_cm-1": 304, "symmetry": "Bu (⊥ b)", "relative_intensity": 28, "raman_active": false, "kinetic_energy": "O 85%"}, {"frequency_cm-1": 310, "symmetry": "Ag", "relative_intensity": null, "raman_active": true, "kinetic_energy": "O 94%"}, {"frequency_cm-1": 313, "symmetry": "Au (∥ b)", "relative_intensity": 15, "raman_active": false, "kinetic_energy": "Sb 54%, O 36%"}, {"frequency_cm-1": 332, "symmetry": "Au (∥ b)", "relative_intensity": 0, "raman_active": false, "kinetic_energy": "O 92%"}, {"frequency_cm-1": 336, "symmetry": "Bg", "relative_intensity": null, "raman_active": true, "kinetic_energy": "O 91%"}, {"frequency_cm-1": 346, "symmetry": "Bu (⊥ b)", "relative_intensity": 100, "raman_active": false, "kinetic_energy": "O 90%"}, {"frequency_cm-1": 356, "symmetry": "Ag", "relative_intensity": null, "raman_active": true, "kinetic_energy": "O 91%"}, {"frequency_cm-1": 367, "symmetry": "Ag", "relative_intensity": null, "raman_active": true, "kinetic_energy": "O 79%, Sb 17%"}, {"frequency_cm-1": 373, "symmetry": "Au (∥ b)", "relative_intensity": 33, "raman_active": false, "kinetic_energy": "O 80%, Sb 19%"}, {"frequency_cm-1": 375, "symmetry": "Bg", "relative_intensity": null, "raman_active": true, "kinetic_energy": "O 90%"}, {"frequency_cm-1": 377, "symmetry": "Ag", "relative_intensity": null, "raman_active": true, "kinetic_energy": "O 93%"}, {"frequency_cm-1": 405, "symmetry": "Bu (⊥ b)", "relative_intensity": 48, "raman_active": false, "kinetic_energy": "O 88%"}, {"frequency_cm-1": 410, "symmetry": "Au (∥ b)", "relative_intensity": 21, "raman_active": false, "kinetic_energy": "O 98%"}, {"frequency_cm-1": 427, "symmetry": "Bg", "relative_intensity": null, "raman_active": true, "kinetic_energy": "O 83%, Sb 16%"}, {"frequency_cm-1": 433, "symmetry": "Bu (⊥ b)", "relative_intensity": 32, "raman_active": false, "kinetic_energy": "O 97%"}, {"frequency_cm-1": 436, "symmetry": "Bg", "relative_intensity": null, "raman_active": true, "kinetic_energy": "O 90%"}, {"frequency_cm-1": 441, "symmetry": "Au (∥ b)", "relative_intensity": 27, "raman_active": false, "kinetic_energy": "O 92%"}, {"frequency_cm-1": 457, "symmetry": "Bg", "relative_intensity": null, "raman_active": true, "kinetic_energy": "O 87%"}, {"frequency_cm-1": 457, "symmetry": "Ag", "relative_intensity": null, "raman_active": true, "kinetic_energy": "O 98%"}, {"frequency_cm-1": 474, "symmetry": "Au (∥ b)", "relative_intensity": 36, "raman_active": false, "kinetic_energy": "O 94%"}, {"frequency_cm-1": 491, "symmetry": "Ag", "relative_intensity": null, "raman_active": true, "kinetic_energy": "O 94%"}, {"frequency_cm-1": 514, "symmetry": "Bu (⊥ b)", "relative_intensity": 32, "raman_active": false, "kinetic_energy": "O 92%"}, {"frequency_cm-1": 530, "symmetry": "Ag", "relative_intensity": null, "raman_active": true, "kinetic_energy": "O 97%", "motion": "stretches Sb–O"}, {"frequency_cm-1": 538, "symmetry": "Bg", "relative_intensity": null, "raman_active": true, "kinetic_energy": "O 95%", "motion": "stretches Sb–O"}, {"frequency_cm-1": 550, "symmetry": "Bu (⊥ b)", "relative_intensity": 34, "raman_active": false, "kinetic_energy": "O 96%", "motion": "stretches Sb–O"}, {"frequency_cm-1": 558, "symmetry": "Bg", "relative_intensity": null, "raman_active": true, "kinetic_energy": "O 95%", "motion": "stretches Sb–O"}, {"frequency_cm-1": 566, "symmetry": "Au (∥ b)", "relative_intensity": 0, "raman_active": false, "kinetic_energy": "O 97%", "motion": "stretches Sb–O"}, {"frequency_cm-1": 602, "symmetry": "Bg", "relative_intensity": null, "raman_active": true, "kinetic_energy": "O 97%", "motion": "stretches Sb–O"}, {"frequency_cm-1": 614, "symmetry": "Au (∥ b)", "relative_intensity": 12, "raman_active": false, "kinetic_energy": "O 97%", "motion": "stretches Sb–O"}, {"frequency_cm-1": 654, "symmetry": "Ag", "relative_intensity": null, "raman_active": true, "kinetic_energy": "O 96%", "motion": "stretches Sb–O"}, {"frequency_cm-1": 665, "symmetry": "Bu (⊥ b)", "relative_intensity": 47, "raman_active": false, "kinetic_energy": "O 96%", "motion": "stretches Sb–O"}, {"frequency_cm-1": 676, "symmetry": "Au (∥ b)", "relative_intensity": 26, "raman_active": false, "kinetic_energy": "O 96%", "motion": "stretches Sb–O"}, {"frequency_cm-1": 677, "symmetry": "Ag", "relative_intensity": null, "raman_active": true, "kinetic_energy": "O 96%", "motion": "stretches Sb–O"}, {"frequency_cm-1": 680, "symmetry": "Bg", "relative_intensity": null, "raman_active": true, "kinetic_energy": "O 95%", "motion": "stretches Sb–O"}, {"frequency_cm-1": 697, "symmetry": "Bu (⊥ b)", "relative_intensity": 15, "raman_active": false, "kinetic_energy": "O 96%", "motion": "stretches Sb–O"}, {"frequency_cm-1": 720, "symmetry": "Ag", "relative_intensity": null, "raman_active": true, "kinetic_energy": "O 94%", "motion": "stretches Sb–O"}, {"frequency_cm-1": 739, "symmetry": "Bu (⊥ b)", "relative_intensity": 6, "raman_active": false, "kinetic_energy": "O 98%", "motion": "stretches Sb–O"}, {"frequency_cm-1": 758, "symmetry": "Au (∥ b)", "relative_intensity": 6, "raman_active": false, "kinetic_energy": "O 98%", "motion": "stretches Sb–O"}, {"frequency_cm-1": 759, "symmetry": "Bg", "relative_intensity": null, "raman_active": true, "kinetic_energy": "O 99%", "motion": "stretches Sb–O"}]}, "structure": {"cell": {"a": 7.678, "b": 5.52, "c": 7.675, "beta": 100.36}, "sites": [["Nd", "4e", 0.1508, 0.2258, 0.3994], ["Sb", "4e", 0.3365, 0.7317, 0.1987], ["O", "4e", 0.1203, 0.5237, 0.1735], ["O", "4e", 0.1729, 0.5032, 0.6298], ["O", "4e", 0.3325, 0.6417, 0.9452], ["O", "4e", 0.4398, 0.0886, 0.7968]], "relaxed_in": "r²SCAN", "starting_structure": "a calculated one from the Materials Project"}, "ground_state": {"method": "r²SCAN", "program": "our DFT code", "energy_above_hull_meV_per_atom": 0, "magnetic_order_without_4f_moments": "none"}, "notes_on_the_results": {"notes": ["The Born charges, as means over directions and each element's atoms, are 4.05 for Nd, 4.99 for Sb and −2.26 for O. A line's dipole needn't follow from the mean Born charges, since their principal values run from −3.21 to −1.29 for O.", "The remaining notes are on the crystal's structure and ground state.", "Learned potentials relaxed some other structures of this formula and put them higher, and DFT didn't calculate them, so one may still be lower."]}, "run_times": {"this_property": ["Our DFT code, r²SCAN DFPT Γ-point phonons, permittivity and Born charges with their ground state (24 atoms, 32 k-points, 256-point k-mesh for the field's response in a reduced basis): 16 min on 16 vCPUs (AMD EPYC)."]}}